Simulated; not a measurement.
{"material": "amorphous As₁₅Ge₈S₆₈Te₉", "family": "infrared chalcogenide glasses", "design": {"base": "S", "second": "As", "second_percent": 15, "third": "Ge", "third_percent": 8, "fourth": "Te", "fourth_percent": 9}, "nominal_atomic_percent": {"As": 15.0, "Ge": 8.0, "S": 68.0, "Te": 9.0}, "method": "One cell of this glass, which learned potentials quenched from the melt and DFT then relaxed. One cell's values scatter about the glass's. The melts were cooled under a load, which was chosen to bring six trial glasses near their measured densities. So fast a quench leaves more disorder than a real glass has, and the composition may really crystallise or unmix. VASP then calculated the cells in r²SCAN+rVV10 at one k-point, without spin. A cell counts as relaxed if no force is over 0.15 eV/Å. A learned potential proposes how the ions follow a strain or a field, and directions in which it slides are pinned. That can leave one cell's modulus a fifth too high. The moduli are Voigt's averages, an upper bound. Neighbours are counted within 0.4 Å of the sum of their covalent radii but not across four-membered rings, and their means are over the atoms. The mean bond length averages each kind of bond's median. The formation energy is from the elements' crystals and molecules, whose runs had their own cutoff and k-meshes, with no correction. The electrons' responses are plain r²SCAN's. The spectrum is of independent electrons on a finer mesh, with the empty bands raised by HSE06's shift. Tauc's line is fitted where α is 100,000 to 400,000 per cm. The index is at 1550 nm, from that spectrum alone. The index leaves out the defects' absorption, below the Tauc gap or under 0.25 eV in r²SCAN. A nearly gapless cell's index can be a fifth from the others'.", "check_against_measurements": {"summary": "Against measurements on chalcogenide films and glasses, this method's mean error, and its root-mean-square error in a change, were: density 3% low and 4% (32 cases, and 1 with no value); Young's modulus 14% low and 20% (32 cases); index 7% high and 11% (18 cases); dielectric constant κ 4% high and 24% (8 cases, and 2 with no value); Tauc gap 22% low and 29% (27 cases). Over amorphous materials of all sorts, they were 1% high and 2% for 50 bond lengths, and 1% high and 13% for 53 coordination numbers. Between like materials the Tauc gap did no better than predicting no change. There were too few cases to judge dielectric constant κ. No formation energy or thermal conductivity was compared.", "properties": {"density": {"bar": "met", "least_change_taken_as_resolved": "10%"}, "Young's modulus": {"bar": "missed, with an error in a change of 20%, against a bar of 13% and 44% for predicting no change", "least_change_taken_as_resolved": "22%"}, "refractive index": {"bar": "missed, with an error in a change of 11%, against a bar of 3.5% and 22% for predicting no change", "least_change_taken_as_resolved": "13%"}, "mean bond length": {"bar": "missed, with an error in a change of 2.7% among films, against a bar of 2% and 22% for predicting no change", "least_change_taken_as_resolved": "4%"}, "mean coordination number": {"bar": "missed, with an error in a change of 13% (15% among films), against a bar of 10% and 69% for predicting no change", "least_change_taken_as_resolved": "17%"}}, "failed": {"Tauc gap, between like materials": "an error in a change of 29%, against a bar of 9% and 24% for predicting no change"}}, "atoms_in_the_cell": {"As": 14, "Ge": 8, "S": 66, "Te": 9}, "density_g_per_cm3": 3.03, "youngs_modulus_gpa": 10.542, "mean_coordination": 2.309, "mean_bond_length_angstrom": 2.253, "formation_energy_ev_per_atom": -0.05, "static_dielectric_constant": 7.4, "refractive_index": 2.382, "tauc_gap_ev": 1.8, "bulk_modulus_gpa": 9.731, "shear_modulus_gpa": 3.995, "electronic_dielectric_constant": 5.532, "hse06_gap_between_levels_at_gamma_ev": 1.878, "failures": [], "structure_from_the_learned_potential": {"cubic_cell_side_angstrom": 13.848, "positions_angstrom": {"As": [[3.126, 3.848, 9.944], [11.037, 8.329, 12.25], [11.137, 6.744, 6.094], [12.975, 10.501, 13.667], [7.345, 10.701, 5.6], [9.772, 0.79, 11.859], [0.592, 2.656, 2.993], [9.867, 0.414, 4.186], [2.891, 3.622, 6.789], [11.066, 12.343, 6.5], [11.332, 12.696, 1.323], [4.582, 9.758, 6.81], [7.467, 3.07, 13.423], [0.448, 9.873, 7.268]], "Ge": [[2.546, 13.8, 3.348], [12.754, 8.016, 9.085], [7.263, 2.5, 4.7], [7.991, 8.407, 10.612], [9.176, 4.368, 2.435], [12.323, 3.897, 1.201], [2.751, 8.71, 4.072], [2.388, 8.239, 0.676]], "S": [[4.467, 1.552, 13.174], [5.649, 1.131, 10.187], [3.582, 5.248, 8.238], [0.813, 12.308, 3.267], [9.01, 2.535, 1.168], [11.069, 5.512, 2.126], [7.504, 7.185, 8.767], [0.963, 11.93, 10.168], [10.193, 12.028, 4.384], [10.891, 0.753, 6.242], [7.666, 5.965, 1.999], [12.405, 10.133, 8.499], [4.662, 8.75, 10.359], [6.324, 3.14, 6.626], [11.809, 12.327, 12.973], [0.993, 4.713, 10.347], [2.063, 1.413, 1.758], [8.884, 6.9, 5.693], [10.675, 0.971, 9.722], [2.521, 9.773, 12.921], [12.33, 2.0, 2.366], [8.149, 13.05, 11.51], [6.303, 9.818, 11.037], [2.684, 2.154, 8.525], [7.836, 2.605, 7.911], [4.926, 6.778, 10.859], [1.86, 11.331, 8.424], [11.753, 3.773, 12.944], [7.513, 5.285, 9.53], [3.298, 7.012, 5.403], [3.069, 10.544, 5.25], [11.124, 6.692, 8.368], [9.073, 12.884, 1.269], [0.638, 4.296, 1.363], [11.734, 13.119, 9.506], [0.567, 3.805, 6.783], [3.964, 8.552, 2.213], [5.835, 11.373, 0.733], [9.133, 12.119, 7.731], [5.087, 11.482, 2.661], [9.923, 9.519, 10.644], [0.088, 12.39, 5.192], [9.946, 6.337, 12.05], [11.781, 10.515, 1.762], [6.306, 1.157, 0.107], [4.226, 0.39, 11.47], [2.64, 6.257, 13.572], [8.109, 7.149, 12.478], [8.916, 4.28, 8.344], [5.771, 3.052, 3.134], [4.777, 13.444, 3.127], [0.912, 7.812, 8.18], [0.369, 8.011, 1.664], [6.145, 8.78, 5.456], [9.232, 3.581, 4.526], [12.955, 7.672, 11.277], [8.726, 10.145, 7.343], [7.022, 13.479, 9.866], [2.584, 0.755, 5.437], [7.672, 0.327, 4.769], [13.519, 3.203, 10.111], [8.615, 2.678, 11.509], [0.001, 13.674, 9.814], [0.571, 8.85, 3.534], [5.69, 11.689, 6.912], [11.444, 8.899, 5.346]], "Te": [[9.466, 8.509, 3.968], [5.018, 6.443, 13.236], [5.832, 5.422, 3.529], [1.513, 11.691, 0.133], [8.137, 10.666, 0.853], [13.282, 2.032, 12.206], [2.486, 5.422, 3.754], [0.162, 0.932, 5.83], [13.818, 5.28, 4.952]]}}, "structure_relaxed_by_dft": {"cubic_cell_side_angstrom": 13.894, "positions_angstrom": {"As": [[3.279, 3.902, 9.944], [10.965, 8.272, 12.301], [11.164, 6.962, 6.064], [13.114, 10.514, 13.765], [7.404, 10.706, 5.743], [9.883, 0.759, 11.865], [0.666, 2.55, 3.13], [9.877, 0.425, 4.132], [2.84, 3.542, 6.829], [11.087, 12.417, 6.457], [11.413, 12.876, 0.914], [4.585, 9.712, 6.876], [7.573, 3.034, 13.491], [0.486, 9.808, 7.262]], "Ge": [[2.617, 13.637, 3.439], [12.763, 8.02, 9.137], [7.238, 2.488, 4.642], [7.99, 8.474, 10.595], [9.265, 4.383, 2.432], [12.483, 3.936, 1.323], [2.712, 8.812, 4.145], [2.324, 8.382, 0.72]], "S": [[4.601, 1.571, 13.246], [5.747, 1.15, 10.242], [3.527, 5.259, 8.157], [0.884, 12.149, 3.24], [9.109, 2.516, 1.204], [11.167, 5.546, 2.194], [7.418, 7.329, 8.72], [0.897, 11.919, 10.127], [10.248, 12.098, 4.336], [10.888, 0.777, 6.197], [7.714, 5.897, 1.86], [12.438, 10.099, 8.398], [4.655, 8.902, 10.393], [6.269, 3.11, 6.568], [11.727, 12.044, 12.726], [1.143, 4.686, 10.582], [2.059, 1.263, 1.883], [8.93, 6.896, 5.711], [10.696, 0.961, 9.698], [2.434, 9.845, 12.927], [12.402, 2.045, 2.509], [8.211, 13.103, 11.566], [6.295, 9.852, 11.18], [2.74, 2.148, 8.62], [7.776, 2.691, 7.912], [4.767, 6.896, 10.852], [1.805, 11.392, 8.373], [11.861, 3.832, 13.115], [7.33, 5.421, 9.41], [3.384, 7.046, 5.347], [3.114, 10.626, 5.332], [11.096, 6.768, 8.368], [9.184, 12.983, 1.221], [0.785, 4.199, 1.461], [11.781, 13.193, 9.392], [0.532, 3.647, 6.802], [3.856, 8.845, 2.239], [5.997, 11.314, 0.919], [9.174, 12.15, 7.746], [5.503, 11.595, 2.941], [9.94, 9.551, 10.68], [0.006, 12.222, 5.098], [9.909, 6.292, 11.935], [11.961, 10.839, 1.785], [6.421, 1.108, 0.116], [4.309, 0.44, 11.523], [2.571, 6.346, 13.749], [8.084, 7.113, 12.394], [8.808, 4.39, 8.289], [5.72, 3.085, 3.093], [4.894, 13.506, 3.127], [0.929, 7.809, 8.348], [0.271, 8.283, 1.692], [6.194, 8.818, 5.465], [9.203, 3.604, 4.527], [12.946, 7.766, 11.345], [8.801, 10.156, 7.485], [7.095, 13.53, 9.921], [2.578, 0.495, 5.544], [7.669, 0.317, 4.706], [13.681, 3.236, 10.243], [8.733, 2.687, 11.579], [13.87, 13.697, 9.818], [0.494, 8.721, 3.703], [5.69, 11.605, 7.152], [11.305, 9.136, 5.255]], "Te": [[9.21, 8.692, 4.073], [4.9, 6.446, 13.206], [5.92, 5.447, 3.445], [1.573, 11.83, 0.096], [8.3, 10.723, 0.898], [13.269, 2.032, 12.298], [2.363, 5.53, 3.723], [0.135, 0.694, 5.744], [0.023, 5.363, 5.138]]}}, "run_times": ["melt and quench on a learned NEP in LAMMPS, and an anneal on PET-MAD-S 1.6, 6 runs (97 to 103 atoms): 1,048 to 1,669 s each on 4 vCPUs (AMD EPYC).", "r²SCAN+rVV10 relaxation in VASP, 6 runs (97 to 103 atoms): 543 to 2,961 s each on 16 vCPUs (AMD EPYC).", "r²SCAN response to a field in VASP, 3 runs (97 to 103 atoms): 1,596 to 4,800 s each on 16 vCPUs (AMD EPYC).", "r²SCAN+rVV10 force constants in VASP, 3 runs (97 to 103 atoms): 528 to 673 s each on 16 vCPUs (AMD EPYC, Intel Xeon).", "r²SCAN+rVV10 elastic constants in VASP, 5 runs (97 to 103 atoms): 878 to 2,196 s each on 16 vCPUs (AMD EPYC, Intel Xeon).", "HSE06 levels in VASP, 4 runs (97 to 103 atoms): 122 to 220 s each on 16 vCPUs (AMD EPYC, Intel Xeon).", "r²SCAN optical spectrum in VASP, 4 runs (97 to 103 atoms): 417 to 1,040 s each on 16 vCPUs (AMD EPYC, Intel Xeon).", "r²SCAN response to a field in VASP, with no result: 119 s on 16 vCPUs (AMD EPYC).", "r²SCAN+rVV10 elastic constants in VASP, with no result: 404 s on 16 vCPUs (AMD EPYC)."]}